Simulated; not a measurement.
{"formula": "Sc3Pt2Zn", "space_group": "P-3m1", "property": "plasma frequency and Fermi velocity", "method": {"name": "r²SCAN", "program": "The DFT code and BoltzTraP2 26.3.1", "known_error": "In our tests on 28 metals, its plasma frequencies missed the measured ones by 13% in the median and were mostly too high, most of all in the magnets Fe and FeSn, at 1.7 and 2.6 times the measured."}, "notes": ["BoltzTraP2 interpolated the bands from 846 irreducible k-points. The sums over the Fermi surface are at 300 K, without spin–orbit coupling. The plasma frequency is Drude's, unscreened. All electrons are taken to have one mean free path λ, which isn't calculated. Correlations that make electrons heavier are left out."], "caution": "The crystal's structure or ground state is in some doubt; see the notes after the results.", "structure": {"cell": {"a": 4.654, "c": 11.439}, "sites": [["Sc", "2c", 0, 0, 0.2466], ["Sc", "2d", "1/3", "2/3", 0.0795], ["Sc", "2d", "1/3", "2/3", 0.5823], ["Pt", "1a", 0, 0, 0], ["Pt", "1b", 0, 0, 0.5], ["Pt", "2d", "1/3", "2/3", 0.8239], ["Zn", "2d", "1/3", "2/3", 0.3319]], "relaxed_in": "r²SCAN", "starting_structure": "a calculated one from the Alexandria database"}, "values": {"plasma_frequency_eV": 4.08, "rms_fermi_velocity_1e5_m_per_s": 4.53, "resistivity_times_mean_free_path_1e-16_ohm_m2": 14.2, "lowest_plasma_frequency_eV": 3.71, "highest_plasma_frequency_eV": 4.25, "resistivity_times_mean_free_path_along_best_axis_1e-16_ohm_m2": 13.2, "resistivity_times_mean_free_path_along_worst_axis_1e-16_ohm_m2": 16.8}, "ground_state": {"method": "r²SCAN", "program": "dft", "energy_above_hull_meV_per_atom": 8, "magnetic_order": "none"}, "notes_on_the_results": {"notes": ["The plasma frequency is 4.25 eV in the ab plane and 3.71 along c, with a root mean square of 4.08. On their own k-mesh, these sums have 0.56 states per eV and atom at the Fermi level.", "The resistivity times λ is 13.2 × 10⁻¹⁶ Ω m² in the ab plane and 16.8 along c, with a harmonic mean of 14.2.", "The remaining notes are on the crystal's structure and ground state.", "The crystal lies 8 meV per atom above another structure of this formula, one built by analogy with a form of Sc₃PdPt₂, in space group P-3m1 too but with its atoms arranged differently."]}, "run_times": {"this_property": ["r²SCAN single point with band energies (12 atoms, 243 k-points, bands at 50 k-points): 37 s on 4 vCPUs (Intel Xeon).", "r²SCAN single point with band energies, 6 runs (12 atoms, 243 k-points): from 7 s (bands at 119 k-points) to 28 s (bands at 846 k-points) on 16 vCPUs (AMD EPYC), summing to 1.9 min.", "BoltzTraP2, band interpolation and Boltzmann transport, 4 runs (12 atoms, 7 bands): from 4 s (50 irreducible k-points) to 7 s (846 irreducible k-points) on 4 vCPUs (AMD EPYC), summing to 21 s.", "Together these used 34 vCPU-minutes."]}}